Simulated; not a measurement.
{"formula": "RbZn2SbH2", "space_group": "Cmcm", "property": "band gap", "method": {"name": "HSE06, without phonons or spin–orbit coupling, but for the values that name the coupling", "program": "dft", "known_error": "In our tests on 150 semiconductors to which it gave 1 to 4 eV, HSE06 missed the measured gap by 0.3 eV on average, and was up to about 1 eV too narrow in ionic ones."}, "notes": ["HSE06's band edges were sought on its k-mesh, at points where the ground state's bands lie at or near their edges, and where its own levels pointed to a narrower gap. So a place that symmetry doesn't fix is usually taken from those bands, and is only rough.", "The change that spin–orbit coupling makes to the gap is from HSE06 made self-consistent with it.", "In our tests on 16 gaps under 4 eV, HSE06 with the coupling was 0.2 eV narrower than measured on average, and it can be 1 eV narrower in an ionic crystal.", "Coordinates of k are in the reciprocal axes of the conventional cell."], "structure": {"cell": {"a": 7.865, "b": 13.869, "c": 5.07}, "sites": [["Rb", "4c", 0, 0.166, 0.25], ["Zn", "8e", 0.3265, 0, 0], ["Sb", "4c", 0, 0.6416, 0.25], ["H", "8g", 0.1943, 0.9557, 0.25]], "relaxed_in": "r²SCAN", "starting_structure": "a calculated one from the Alexandria database"}, "values": {"band_gap_eV": 2.23, "gap_type": "indirect", "valence_top_at": "Γ", "conduction_bottom_at": "near k = (0.51, 0, 0)", "least_direct_gap_eV": 2.43, "least_direct_gap_at": "near k = (0.48, 0, 0)", "band_gap_with_spin_orbit_eV": 2.12, "least_direct_gap_with_spin_orbit_eV": 2.37}, "ground_state": {"method": "r²SCAN", "program": "dft", "energy_above_hull_meV_per_atom": 34, "band_gap_eV": 1.65, "band_gap_with_spin_orbit_eV": 1.57, "magnetic_order": "none"}, "run_times": {"this_property": ["HSE06 single point with band energies, 2 runs (12 atoms): 8 s (45 k-points, bands at 4 k-points) and 37 s (24 k-points, bands at 2 k-points) on 16 vCPUs.", "HSE06+SOC single point with band energies (12 atoms, 24 k-points, bands at 2 k-points): 44 s on 16 vCPUs (AMD EPYC).", "Together these used 24 vCPU-minutes."]}}